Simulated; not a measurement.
{"formula": "RbBaYCl6", "space_group": "P-31c", "property": "refractive index and optical absorption", "method": {"name": "r²SCAN+rVV10 by independent particles, moved to HSE06's gap, without excitons, local fields, phonons or spin–orbit coupling", "program": "dft", "known_error": "In our tests on 54 crystals with direct gaps over 1.2 eV, it missed the refractive index measured below the gap by 3% on average, while Abbe numbers were about a quarter too high, and absorption near the edge was often only half the measured."}, "notes": ["The onsets rest on HSE06's gap, which is too narrow in such halides, and leave out excitons, which lower a real edge and so take back part of that error. In our tests on five, that gap lay from 1.5 eV under the measured edge of absorption to 0.3 above it.", "The remaining notes are on the crystal's structure and ground state.", "The gap of a halide in r²SCAN+rVV10 is typically 25 to 35% too narrow, by our tests."], "structure": {"cell": {"a": 7.643, "c": 12.353}, "sites": [["Rb", "2b", 0, 0, 0], ["Ba", "2c", "1/3", "2/3", 0.25], ["Y", "2d", "2/3", "1/3", 0.25], ["Cl", "12i", 0.0415, 0.3883, 0.6293]], "relaxed_in": "r²SCAN+rVV10", "starting_structure": "a calculated one from the Alexandria database"}, "values": {"refractive_index_at_long_wavelengths": 1.62, "electronic_permittivity": 2.63, "refractive_index_at_589_nm": 1.64, "refractive_index_at_589_nm_by_polarisation": {"across c": 1.65, "along c": 1.62}, "birefringence_at_long_wavelengths": 0.027, "birefringence_at_589_nm": 0.029, "abbe_number": 44, "onset_of_direct_absorption_at_1_per_μm_eV": 6.78, "onset_above_band_gap_eV": 0.13, "onset_of_direct_absorption_at_10_per_μm_eV": 6.85, "direct_absorption_at_589_nm_per_μm": 0, "efficiency_of_an_ideal_solar_cell_0.5_μm_thick_by_direct_absorption_percent": 0.0}, "ground_state": {"method": "r²SCAN+rVV10", "program": "dft", "energy_above_hull_meV_per_atom": 82, "magnetic_order": "none"}, "notes_on_the_results": {"notes": ["Every transition is moved up by 0.93 eV, which makes the least direct gap 6.72 eV, as in HSE06. The band gap in HSE06 is 6.65 eV, and without phonons nothing is absorbed between the two.", "The transition across r²SCAN+rVV10's least direct gap, at M, is forbidden or nearly so: its Kane energy 2|p|²/m is under 0.01 eV. The first transition at that point whose mean Kane energy is 1 eV or more lies 0.32 eV higher.", "The polarisations' onsets lie close together: their spread, from where one reaches 1 per μm to where all do, is 0.01 eV.", "Up to 14 eV, the mean ε₂, smoothed by 0.1 eV, has peaks of 4.4 at 7.3 eV, 4.2 at 9.2 eV and 4.0 at 10.0 eV."]}, "run_times": {"this_property": ["HSE06 single point with band energies (18 atoms, 12 k-points, bands at 3 k-points): 53 s on 16 vCPUs (Intel Xeon).", "r²SCAN+rVV10 single point with independent-particle optics (18 atoms, 48 k-points, 208 bands, k·p interpolation between the k-points): 3.3 min on 4 vCPUs (Intel Xeon).", "r²SCAN+rVV10 single point with independent-particle optics (18 atoms, 48 k-points, 1 k-point for the optics, 85 empty bands): 1.8 min on 4 vCPUs (Intel Xeon).", "Together these used 34 vCPU-minutes."]}}